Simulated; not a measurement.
{"formula": "CeCoIn5", "space_group": "P4/mmm", "property": "relaxed structure and ground state", "method": {"name": "PBEsol", "program": "dft", "in_general": "The crystal is relaxed with density functional theory in a plane-wave PAW code, using PBEsol, a GGA functional, with spin. DFT starts from a learned potential's guess (PET-MAD or PET-OMat) where that lies near the starting structure, and from the starting structure too where the guess goes far. A few collinear magnetic orders are tried wherever a moment survives, and the relaxation keeps the starting symmetry unless such an order lowers it. All this is at 0 K, for perfectly ordered crystals, without zero-point energy, spin–orbit coupling, a Hubbard U or long-range dispersion forces."}, "notes": ["Ce's 4f electrons are in the valence. Functionals often place such levels poorly, and we haven't tested PBEsol on them."], "structure": {"cell": {"a": 4.557, "c": 7.422}, "sites": [["Ce", "1a", 0, 0, 0], ["Co", "1b", 0, 0, 0.5], ["In", "1c", 0.5, 0.5, 0], ["In", "4i", 0, 0.5, 0.308]], "relaxed_in": "PBEsol", "starting_structure": "a measured one from the Crystallography Open Database", "before_relaxation": {"space_group": "P4/mmm", "cell": {"a": 4.601, "c": 7.54}, "sites": [["Ce", "1a", 0, 0, 0], ["Co", "1b", 0, 0, 0.5], ["In", "1c", 0.5, 0.5, 0], ["In", "4i", 0, 0.5, 0.3103]]}}, "values": {"volume_Å3_per_atom": 22.02, "density_g_per_cm3": 8.33, "formation_energy_eV_per_atom": -0.283, "band_gap_eV": 0.0, "magnetic_order": "ferromagnetic", "net_spin_moment_μB_per_formula_unit": 0.76, "largest_atomic_spin_moment_μB": 0.6}, "measured": ["Measured at an unlisted temperature: a = 4.601 Å and c = 7.540 Å (Izvestiya Akademii Nauk SSSR, Metally, page 213, 1989; COD 1524640). The relaxed volume is 3.4% smaller. In the measured cell, the relaxed fractional coordinates put every atom within 0.02 Å of its measured place."], "notes_on_the_results": {"notes": ["Relaxed CeCoIn₅: space group P4/mmm, 7 atoms in the primitive cell, 22.02 Å³ per atom, 8.33 g/cm³", "Neighbours: Ce has 12 In (4 at 3.22 and 8 at 3.23 Å). Co has 8 In at 2.69 Å [cube]. In1 has 4 Ce at 3.22 Å and 8 In at 3.23 Å [cuboctahedron]. In2 has 2 Co at 2.69 Å, 7 In (1 at 2.85, 4 at 3.22 and 2 at 3.23 Å) and 2 Ce at 3.23 Å. The shortest Ce–Co distance is 3.71 Å.", "Formation energy: −0.283 eV per atom, from fcc Ce (space group Fm-3m), ferromagnetic hcp Co (space group P6_3/mmc) and tetragonal In (space group I4/mmm).", "Magnetism: ferromagnetic, with a net moment of 0.76 μB per formula unit (μ₀M = 0.058 T). The moments within atomic spheres, whose radii are about 0.4 of each atom's shortest bond and so grow with it, are Ce 0.60 μB.", "This is the lowest state found from eight collinear starts. On the structure relaxed from parallel spins, rougher runs with fewer k-points give the states these energies in meV per Ce, by the share of Ce–Ce pairs that are opposed: parallel, 0; none at 4.56 Å and all at 7.42 Å, +4.5; half at 4.56 Å and all at 7.42 Å (0.5 μB on Ce), +5.5; half at 4.56 Å and none at 7.42 Å, +6.0; all at 4.56 Å and half at 7.42 Å, +7.8. With the full k-points, and relaxed only where that promised a gain, the best other state lies 5.5 meV per Ce higher. The list leaves out further states, from +8.9 up.", "Band gap (PBEsol): none, so it is a metal. The density of states at the Fermi level, averaged over about 0.1 eV, is 0.99 per eV per atom. Its spin polarisation is 42%, in favour of the majority spin."]}, "run_times": {"this_calculation": ["PBEsol single point, 11 runs: from 4 s (7 atoms, 192 k-points, light settings) to 5.6 min (14 atoms, 96 k-points, spin-polarised, light settings) on 4 vCPUs, summing to 16 min.", "PBEsol single point, 4 runs (spin-polarised, light settings): from 16 s (7 atoms, 256 k-points) to 77 s (14 atoms, 128 k-points) on 16 vCPUs, summing to 3.3 min.", "PBEsol relaxation (7 atoms, 256 k-points, spin-polarised, 5 steps): 57 s on 4 vCPUs (AMD EPYC).", "PBEsol single point with band energies (7 atoms, 576 k-points, bands at 157 k-points, spin-polarised): 17 s on 16 vCPUs (AMD EPYC).", "Together these used 2.0 vCPU-hours."]}}